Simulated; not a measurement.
{"formula": "V2O5", "space_group": "Pmmn", "property": "Seebeck coefficient against doping and temperature", "of": {"carriers": "electrons"}, "method": {"name": "Boltzmann equation at a constant relaxation time, on HSE06's bands with spin–orbit coupling, as our own script fitted them to its levels and r²SCAN's", "program": "The DFT code and BoltzTraP2 26.3.1", "known_error": "In our only tests with gaps over 1 eV in r²SCAN, on three oxides and TiCoSb, whose gaps reach 2.2 eV, it fell short of all 14 measured coefficients, typically by a third. Our checks add no k-points between the lines that a note describes, so a value can occasionally be off by several times what they show, above all where many bands cross near an edge, as in a supercell."}, "notes": ["Each mass is that of one parabolic band with as many electrons and the same conductivity or Seebeck coefficient.", "The values without an axis are for grains of all orientations side by side.", "While one sign of carrier conducts, the coefficient depends on how the relaxation time changes with energy, and not on its length. The second set of values has scattering in proportion to the density of states, which in doped crystals missed measurements by more, nearly always falling short, and sometimes had the wrong sign.", "Doping only moves the Fermi level in the static crystal's bands, which is crude at 10²¹ per cm³. Phonon drag and polarons are left out, and whether the crystal can be so doped or so heated isn't calculated.", "The remaining notes are on the crystal's structure and ground state.", "A real form can lie above another if it is made at high pressure or temperature. DFT can also misrank two forms, as r²SCAN puts rutile above anatase, and hcp Co above bcc.", "In our tests on thirteen oxides of pentavalent V, the gap in r²SCAN was from 13% narrower than the measured one to 30% wider, and more often wider."], "caution": "Some of these results are doubtful; see the notes after them.", "values": {"net_doping_per_cm3": [1e+18, 1e+19, 1e+20, 1e+21], "seebeck_coefficient_microvolt_per_K": {"300 K": [-646, -448, -255, -95], "600 K": [-736, -537, -340, -155], "900 K": [-781, -583, -385, -192]}, "seebeck_coefficient_with_scattering_by_density_of_states_microvolt_per_K": {"300 K": [-593, -395, -202, -49], "600 K": [-677, -479, -283, -102], "900 K": [-728, -530, -332, -143]}, "seebeck_coefficient_by_axis_microvolt_per_K": {"a": {"300 K": [-652, -454, -261, -103], "600 K": [-745, -547, -350, -164], "900 K": [-788, -590, -392, -198]}, "b": {"300 K": [null, null, null, null], "600 K": [null, null, null, null], "900 K": [null, null, null, null]}, "c": {"300 K": [-640, -443, -249, -84], "600 K": [-713, -514, -317, -122], "900 K": [-742, -544, -345, -145]}}, "conductivity_over_relaxation_time_1e18_per_ohm_m_s": {"300 K": [0.0095, 0.095, 0.94, 8.4], "600 K": [0.0081, 0.081, 0.8, 7.2], "900 K": [0.0067, 0.067, 0.66, 6.1]}, "conductivity_over_relaxation_time_by_axis_1e18_per_ohm_m_s": {"a": {"300 K": [0.017, 0.17, 1.7, 16], "600 K": [0.015, 0.15, 1.5, 14], "900 K": [0.013, 0.13, 1.3, 12]}, "b": {"300 K": [null, null, null, null], "600 K": [null, null, null, null], "900 K": [null, null, null, null]}, "c": {"300 K": [0.0054, 0.054, 0.53, 4.5], "600 K": [0.0042, 0.042, 0.41, 3.4], "900 K": [0.003, 0.03, 0.29, 2.5]}}, "fermi_level_above_the_conduction_band_bottom_eV": {"300 K": [-0.13, -0.07, 0.0, 0.1], "600 K": [-0.32, -0.2, -0.08, 0.07], "900 K": [-0.53, -0.35, -0.17, 0.02]}, "conductivity_mass_in_electron_masses": {"300 K": [3.0, 3.0, 3.0, 3.4], "600 K": [3.5, 3.5, 3.5, 3.9], "900 K": [4.2, 4.2, 4.3, 4.7]}, "seebeck_mass_in_electron_masses": {"300 K": [3.3, 3.3, 3.3, 3.4], "600 K": [3.3, 3.3, 3.3, 3.2], "900 K": [3.1, 3.1, 3.1, 3.0]}, "highest_power_factor_over_relaxation_time_1e10_W_per_m_K2_s": {"300 K": 8.2, "600 K": 17, "900 K": 22}, "doping_at_that_power_factor_per_cm3": {"300 K": 5e+20, "600 K": 9e+20, "900 K": 1e+21}, "seebeck_coefficient_at_that_power_factor_microvolt_per_K": {"300 K": -138, "600 K": -167, "900 K": -192}, "gap_of_these_bands_eV": 3.26}, "structure": {"origin_choice": 2, "cell": {"a": 3.535, "b": 11.564, "c": 4.222}, "sites": [["V", "4e", 0.25, 0.1018, 0.1118], ["O", "2a", 0.25, 0.25, 1.0064], ["O", "4e", 0.25, 0.1032, 0.4852], ["O", "4e", 0.25, 0.5687, 0.9962]], "relaxed_in": "r²SCAN+rVV10", "starting_structure": "a calculated one from the Materials Project"}, "ground_state": {"method": "r²SCAN+rVV10", "program": "dft", "energy_above_hull_meV_per_atom": 13, "magnetic_order": "none"}, "notes_on_the_results": {"notes": ["The bands are r²SCAN's, corrected by a fit to HSE06's own levels at 42 k-points. Near the edges the fit misses a point that is left out of it by about 6 meV, on average.", "The bands have a gap of 3.26 eV, against a gap of 2.06 eV in r²SCAN with spin–orbit coupling.", "Within 0.3 eV of their bottom, the conduction bands have minima at Γ (one valley) and at the zone-boundary point k = (0, 0.5, 0) (one valley, 0.06 eV higher). Here k is in the reciprocal axes of the conventional cell. Valleys with a barrier of under 15 meV between them count as one. Where two bands cross, the interpolation can make the crossing look like a valley.", "The sums count the calculated bands' states within 1.2 eV of the band edges, with BoltzTraP2's limit on the Fermi function's argument (fd._FD_XMAX) set to 60. For the second set, our script finds the mean squared velocity at each energy in bins of 0.005 meV, on up to eight randomly shifted k-meshes.", "BoltzTraP2 interpolated the bands from 540 k-points that symmetry leaves distinct, and misses further points near the edges by about 1 meV. The crystal's lattice planes lie up to 11.6 Å apart, so each k-point near a band edge was put on a line of 16 across the zone, at right angles to those planes. As a check, the sums were repeated with lines of half as many, and with a Fourier series that is smoother from one line to the next, each time with other random shifts. That changes the given tables of Seebeck coefficients and conductivities by 2% or less, with a coefficient's size taken as at least 86 μV/K and at most 500. Any that it changes by over 5%, or doesn't give, is null, as is an axis's coefficient wherever its conductivity is. So is any mass or power factor that rests on one, or itself changes by over 10%, or whose best doping isn't settled.", "The highest power factor is sought among the dopings of 10¹⁷ to 10²¹ per cm³ that give the coefficient the carriers' own sign, and leave the Fermi level within 0.5 eV of the gap. At 900 K it is still rising at one of those limits.", "The remaining notes are on the crystal's structure and ground state.", "The crystal's relaxation moved far from the starting structure.", "The crystal lies 13 meV per atom above another structure of this formula, one from our own calculations in space group P4/n."]}, "run_times": {"this_property": ["r²SCAN single point, 2 runs (14 atoms): 8 s (48 k-points) and 14 s (224 k-points) on 4 vCPUs (AMD EPYC).", "r²SCAN single point with band energies (14 atoms, 48 k-points, bands at 97 k-points): 6 s on 16 vCPUs (AMD EPYC).", "r²SCAN single point with band energies, 2 runs (14 atoms, 48 k-points): 8 s (bands at 8 k-points) and 10 s (bands at 31 k-points) on 4 vCPUs (AMD EPYC).", "r²SCAN+SOC single point with band energies, 9 runs (14 atoms, 48 k-points): from 8 s (bands at 8 k-points) to 46 s (bands at 107 k-points) on 16 vCPUs, summing to 3.0 min.", "Gaussian-process model of a hybrid's correction to the bands, 3 runs: 1 to 2 s each on 4 vCPUs (AMD EPYC), summing to 4 s.", "HSE06+SOC single point with band energies, 2 runs (14 atoms, 30 k-points, light settings): 53 s (bands at 18 k-points) and 82 s (bands at 12 k-points) on 16 vCPUs (AMD EPYC).", "BoltzTraP2, band interpolation and Boltzmann transport, 3 runs (14 atoms, 10 bands): from 27 s (300 irreducible k-points) to 34 s (540 irreducible k-points) on 4 vCPUs (Intel Xeon), summing to 92 s.", "BoltzTraP2, band interpolation and search for valleys (14 atoms, 10 bands, 119 irreducible k-points): 4 s on 4 vCPUs (Intel Xeon).", "Together these used 94 vCPU-minutes."]}}